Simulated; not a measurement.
{"formula": "Fr2LiSbCl6", "space_group": "Fm-3m", "property": "electric field gradients and quadrupole couplings", "method": {"name": "r²SCAN+rVV10", "program": "dft", "known_error": "In our tests on 74 crystals, 83 quadrupole couplings of various elements lay typically 10% from the measured ones, and within 25% four times in five, though small ones can be far off."}, "notes": ["The gradients are for atoms at rest. Vzz is the tensor's principal value of largest size. A coupling is the size of eQVzz/h, for the isotope's tabulated quadrupole moment Q (Stone, IAEA, INDC(NDS)-0833, 2021).", "Spin–orbit coupling is left out, which can move the gradients at and beside Sb. In our tests it moved some heavy elements' by next to nothing, and Bi's in Bi₂Se₃ by over half.", "The remaining notes are on the crystal's structure and ground state.", "Nearly all the compounds of Fr from which the hull is built are copies of like elements' compounds, so a missing competing phase is likelier than usual.", "The gap of a halide in r²SCAN+rVV10 is typically 25 to 35% too narrow, by our tests.", "With spin–orbit coupling a gap in r²SCAN+rVV10 is usually too narrow, so it needn't be nearer the real one than the gap without."], "values": {"sites": {"Fr": {"Vzz_1e21_V_per_m2": 0.0}, "Li": {"Vzz_1e21_V_per_m2": 0.0}, "Sb": {"Vzz_1e21_V_per_m2": 0.0}, "Cl": {"Vzz_1e21_V_per_m2": 11.4, "asymmetry": 0.0, "Vzz_axis": "along ⟨100⟩ (along its bonds to Li and Sb)", "isotope": "35Cl", "quadrupole_coupling_size_MHz": 22.5, "highest_NQR_line_MHz": 11.3}}}, "structure": {"cell": {"a": 10.491}, "sites": [["Fr", "8c", 0.25, 0.25, 0.25], ["Li", "4a", 0, 0, 0], ["Sb", "4b", 0.5, 0.5, 0.5], ["Cl", "24e", 0.2471, 0, 0]], "relaxed_in": "r²SCAN+rVV10", "starting_structure": "a guess, made by putting other elements into another crystal's structure, with its cell estimated from like compounds, by learned potentials and a fit to DFT's volumes"}, "ground_state": {"method": "r²SCAN+rVV10", "program": "dft", "energy_above_hull_meV_per_atom": 1, "magnetic_order": "none"}, "notes_on_the_results": {"notes": ["Among the atoms of Cl, Vzz lies along 3 different directions.", "By Löwdin's projections, Cl's p orbital along the axis of Vzz holds 1.72 electrons, and the two across it 1.94 each on average. These counts move charge from anions to cations, so they compare only between sites with like neighbours, and to about 0.03 electron. In our tests such counts followed large changes of a gradient, but not always those of about 10%."]}, "run_times": {"this_property": ["r²SCAN+rVV10 single point with electric field gradients (10 atoms, 5×5×5 k-mesh): 23 s on 4 vCPUs (Intel Xeon).", "r²SCAN+rVV10 single point (10 atoms, 5×5×5 k-mesh): 24 s on 4 vCPUs (Intel Xeon).", "Together these used 3.1 vCPU-minutes."]}}